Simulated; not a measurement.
{"formula": "Hf2Pt9Ag", "space_group": "P4/mmm", "property": "plasma frequency and Fermi velocity", "method": {"name": "r²SCAN", "program": "The DFT code and BoltzTraP2 26.3.1", "known_error": "In our tests on 28 metals, its plasma frequencies missed the measured ones by 13% in the median and were mostly too high, most of all in the magnets Fe and FeSn, at 1.7 and 2.6 times the measured."}, "notes": ["BoltzTraP2 interpolated the bands from 702 irreducible k-points. The sums over the Fermi surface are at 300 K, without spin–orbit coupling. The plasma frequency is Drude's, unscreened. All electrons are taken to have one mean free path λ, which isn't calculated. Correlations that make electrons heavier are left out."], "values": {"plasma_frequency_eV": 4.3, "rms_fermi_velocity_1e5_m_per_s": 4.05, "resistivity_times_mean_free_path_1e-16_ohm_m2": 11.9, "lowest_plasma_frequency_eV": 3.64, "highest_plasma_frequency_eV": 4.6, "resistivity_times_mean_free_path_along_best_axis_1e-16_ohm_m2": 10.6, "resistivity_times_mean_free_path_along_worst_axis_1e-16_ohm_m2": 16.1}, "structure": {"cell": {"a": 3.994, "c": 12}, "sites": [["Hf", "2g", 0, 0, 0.3283], ["Pt", "1c", 0.5, 0.5, 0], ["Pt", "2e", 0, 0.5, 0.5], ["Pt", "2h", 0.5, 0.5, 0.3351], ["Pt", "4i", 0, 0.5, 0.1696], ["Ag", "1a", 0, 0, 0]], "relaxed_in": "r²SCAN", "starting_structure": "a calculated one from the Alexandria database"}, "ground_state": {"method": "r²SCAN", "program": "dft", "energy_above_hull_meV_per_atom": 8, "magnetic_order": "none"}, "notes_on_the_results": {"notes": ["The plasma frequency is 4.60 eV in the ab plane and 3.64 along c, with a root mean square of 4.30. On their own k-mesh, these sums have 0.69 states per eV and atom at the Fermi level.", "The resistivity times λ is 10.6 × 10⁻¹⁶ Ω m² in the ab plane and 16.1 along c, with a harmonic mean of 11.9."]}, "run_times": {"this_property": ["r²SCAN single point with band energies (12 atoms, 256 k-points, bands at 50 k-points): 28 s on 4 vCPUs (AMD EPYC).", "r²SCAN single point with band energies, 6 runs (12 atoms, 256 k-points): from 10 s (bands at 126 k-points) to 27 s (bands at 320 k-points) on 16 vCPUs, summing to 2.1 min.", "BoltzTraP2, band interpolation and Boltzmann transport, 4 runs (12 atoms, 9 bands): from 4 s (126 irreducible k-points) to 11 s (702 irreducible k-points) on 4 vCPUs (AMD EPYC), summing to 27 s.", "Together these used 38 vCPU-minutes."]}}